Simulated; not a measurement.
{"formula": "Y2Pt2O7", "space_group": "Fd-3m", "property": "phonon spectrum", "method": {"name": "harmonic phonons by finite displacements in r²SCAN", "program": "The DFT code for the forces and phonopy 4.13 for the interpolation, with our own scripts for the force constants and sums", "known_error": "In our tests of r²SCAN on insulators without moments, the highest optical frequency at Γ, without any longitudinal shift, was typically 1.3% from the measured one (91 crystals) and the entropy at 298 K 1.2% (62), with nine in ten within about 6 and 4%, but one soft polar mode was 30% too low."}, "notes": ["The force constants are from frozen waves at 3 distinct wavevectors, on a superlattice that is at least 14 Å across.", "The LO–TO splitting is from Born charges and ε∞ found by perturbation theory with r²SCAN.", "The sums over the modes are given whether or not the crystal survives to each temperature, and leave out anharmonicity and thermal expansion.", "An instability between the calculated wavevectors could be missed, as could a weak one to a uniform strain.", "The Debye temperature is that of a Debye spectrum with the same mean frequency, and can lie far from the usual one, which rests on the sound waves.", "The dispersion's lines are in the reciprocal axes of the conventional cell, and run from Γ up to the wave that doubles the primitive cell. A point with * is interpolated, which is least sure for the lowest branches, and can make a real mode imaginary. At ζ = 0 the longitudinal modes have their shift for that direction.", "The values leave out spin–orbit coupling.", "The remaining notes are on the crystal's structure and ground state.", "In our tests on compounds of Rh, Ir, Pd, Pt or Au with oxygen or a halogen, the gap in r²SCAN was typically 30 to 50% narrower than HSE06's, which may itself be too wide."], "structure": {"origin_choice": 2, "cell": {"a": 10.185}, "sites": [["Y", "16c", 0, 0, 0], ["Pt", "16d", 0.5, 0.5, 0.5], ["O", "8a", 0.125, 0.125, 0.125], ["O", "48f", 0.4102, 0.125, 0.125]], "relaxed_in": "r²SCAN", "starting_structure": "a calculated one from the Materials Project"}, "values": {"has_imaginary_modes": false, "highest_frequency_cm-1": 700, "optical_frequencies_at_gamma_cm-1": [106, 106, 106, 128, 128, 130, 130, 130, 175, 175, 175, 179, 179, 179, 224, 224, 226, 226, 226, 230, 266, 266, 266, 334, 334, 334, 342, 346, 346, 346, 382, 382, 382, 424, 424, 424, 455, 455, 455, 461, 461, 520, 521, 560, 560, 560, 560, 560, 560, 568, 568, 618, 618, 618, 646, 646, 646, 653, 653, 653, 689, 689, 689], "frequencies_at_zone_boundary_cm-1": {"L": [86, 86, 93, 93, 108, 140, 140, 141, 141, 145, 160, 162, 162, 175, 175, 182, 188, 207, 207, 213, 213, 213, 234, 246, 246, 301, 320, 328, 331, 331, 344, 352, 352, 353, 393, 393, 416, 416, 446, 469, 469, 475, 479, 479, 487, 506, 506, 524, 524, 531, 553, 593, 595, 595, 621, 621, 647, 652, 662, 662, 663, 663, 663, 691, 691, 697], "X": [104, 104, 106, 106, 120, 120, 121, 121, 158, 158, 163, 163, 179, 179, 186, 186, 186, 186, 187, 187, 218, 218, 241, 241, 268, 268, 326, 326, 331, 331, 339, 339, 353, 353, 398, 398, 416, 416, 469, 469, 471, 471, 484, 484, 496, 496, 497, 497, 500, 500, 572, 572, 606, 606, 624, 624, 660, 660, 660, 660, 662, 662, 680, 680, 696, 696]}, "dispersion_cm-1": {"(ζ, 0, 0)": {"ζ = 0": [0, 0, 0, 106, 106, 106, 128, 128, 130, 130, 153, 175, 175, 175, 179, 179, 181, 224, 224, 226, 226, 230, 231, 266, 266, 266, 334, 334, 340, 342, 346, 346, 346, 382, 382, 382, 424, 424, 455, 455, 455, 459, 461, 461, 520, 521, 560, 560, 560, 560, 560, 564, 568, 568, 618, 618, 646, 646, 646, 653, 653, 653, 682, 689, 689, 689], "ζ = 1/2*": [56, 56, 101, 113, 113, 114, 125, 140, 140, 144, 153, 153, 164, 177, 177, 177, 201, 209, 211, 211, 214, 226, 231, 254, 254, 288, 318, 332, 339, 339, 340, 346, 346, 368, 391, 391, 420, 420, 454, 461, 461, 467, 467, 473, 509, 513, 515, 527, 527, 544, 570, 570, 583, 600, 620, 620, 652, 652, 653, 658, 658, 658, 679, 687, 692, 692], "ζ = 1": [104, 104, 106, 106, 120, 120, 121, 121, 158, 158, 163, 163, 179, 179, 186, 186, 186, 186, 187, 187, 218, 218, 241, 241, 268, 268, 326, 326, 331, 331, 339, 339, 353, 353, 398, 398, 416, 416, 469, 469, 471, 471, 484, 484, 496, 496, 497, 497, 500, 500, 572, 572, 606, 606, 624, 624, 660, 660, 660, 660, 662, 662, 680, 680, 696, 696]}, "(ζ, ζ, 0)": {"ζ = 0": [0, 0, 0, 106, 106, 106, 128, 128, 130, 130, 153, 175, 175, 175, 179, 179, 181, 224, 224, 226, 226, 230, 231, 266, 266, 266, 334, 334, 340, 342, 346, 346, 346, 382, 382, 382, 424, 424, 455, 455, 455, 459, 461, 461, 520, 521, 560, 560, 560, 560, 560, 564, 568, 568, 618, 618, 646, 646, 646, 653, 653, 653, 682, 689, 689, 689], "ζ = 1/2*": [74, 77, 110, 113, 117, 126, 130, 134, 137, 142, 155, 159, 166, 171, 179, 191, 202, 203, 205, 208, 209, 222, 228, 247, 257, 301, 304, 327, 327, 338, 346, 348, 349, 359, 393, 395, 415, 426, 440, 466, 471, 472, 480, 480, 488, 501, 509, 512, 529, 533, 556, 591, 591, 596, 622, 624, 651, 655, 657, 659, 662, 663, 670, 685, 691, 699], "ζ = 1": [104, 104, 106, 106, 120, 120, 121, 121, 158, 158, 163, 163, 179, 179, 186, 186, 186, 186, 187, 187, 218, 218, 241, 241, 268, 268, 326, 326, 331, 331, 339, 339, 353, 353, 398, 398, 416, 416, 469, 469, 471, 471, 484, 484, 496, 496, 497, 497, 500, 500, 572, 572, 606, 606, 624, 624, 660, 660, 660, 660, 662, 662, 680, 680, 696, 696]}, "(ζ, ζ, ζ)": {"ζ = 0": [0, 0, 0, 106, 106, 106, 128, 128, 130, 130, 153, 175, 175, 175, 179, 179, 181, 224, 224, 226, 226, 230, 231, 266, 266, 266, 334, 334, 340, 342, 346, 346, 346, 382, 382, 382, 424, 424, 455, 455, 455, 459, 461, 461, 520, 521, 560, 560, 560, 560, 560, 564, 568, 568, 618, 618, 646, 646, 646, 653, 653, 653, 682, 689, 689, 689], "ζ = 1/4*": [47, 47, 90, 107, 111, 111, 133, 133, 134, 134, 166, 166, 167, 169, 179, 179, 192, 215, 215, 219, 219, 219, 229, 256, 256, 290, 324, 332, 334, 334, 347, 347, 348, 372, 389, 389, 420, 420, 442, 458, 458, 471, 471, 478, 505, 523, 530, 530, 543, 543, 551, 583, 587, 587, 619, 619, 646, 652, 653, 653, 659, 659, 672, 690, 690, 694], "ζ = 1/2": [86, 86, 93, 93, 108, 140, 140, 141, 141, 145, 160, 162, 162, 175, 175, 182, 188, 207, 207, 213, 213, 213, 234, 246, 246, 301, 320, 328, 331, 331, 344, 352, 352, 353, 393, 393, 416, 416, 446, 469, 469, 475, 479, 479, 487, 506, 506, 524, 524, 531, 553, 593, 595, 595, 621, 621, 647, 652, 662, 662, 663, 663, 663, 691, 691, 697]}}, "density_of_states": {"bin_width_cm-1": 40, "percent_of_modes": [0, 1, 7, 8, 10, 8, 4, 2, 10, 4, 3, 8, 8, 3, 5, 4, 11, 4]}, "mean_frequency_cm-1": 378, "mean_frequency_by_element_cm-1": {"Y": 183, "Pt": 203, "O": 484}, "debye_temperature_of_the_mean_frequency_K": 725, "widest_gap_cm-1": 19, "branch_groups": [{"branches": 36, "range_cm-1": [0, 398], "kinetic_energy_percent": {"O": 38, "Y": 32, "Pt": 30}}, {"branches": 2, "range_cm-1": [414, 427], "kinetic_energy_percent": {"O": 88}}, {"branches": 16, "range_cm-1": [439, 608], "kinetic_energy_percent": {"O": 94}}, {"branches": 2, "range_cm-1": [618, 627], "kinetic_energy_percent": {"O": 93}}, {"branches": 10, "range_cm-1": [646, 700], "kinetic_energy_percent": {"O": 98}}], "zero_point_energy_meV_per_atom": 70.3, "vibrational_free_energy_meV_per_atom": {"50 K": 70, "100 K": 69, "200 K": 61, "298 K": 46, "600 K": -35, "1000 K": -197}, "vibrational_entropy_J_per_K_mol_atoms": {"50 K": 0.9, "100 K": 4.0, "200 K": 11.3, "298 K": 17.9, "600 K": 32.6, "1000 K": 44.7}, "isochoric_heat_capacity_J_per_K_mol_atoms": {"50 K": 2.4, "100 K": 7.1, "200 K": 14.3, "298 K": 18.6, "600 K": 23.0, "1000 K": 24.2}, "isochoric_specific_heat_at_298_K_J_per_g_K": 0.3, "mean_on_site_force_constant_N_per_m": {"Y": 212, "Pt": 656, "O": 242}, "rms_displacement_along_one_axis_at_298_K_Å": {"Y": 0.065, "Pt": 0.046, "O": 0.067}, "rms_displacement_along_one_axis_at_0_K_Å": {"Y": 0.035, "Pt": 0.024, "O": 0.051}}, "ground_state": {"method": "r²SCAN", "program": "dft", "energy_above_hull_meV_per_atom": 0, "magnetic_order": "none"}, "notes_on_the_results": {"notes": ["The optical frequencies at Γ are without the shift of the longitudinal modes, which takes none above the highest.", "The zone's boundary is listed only where a wave doubles the cell. The softest mode there has 58% of its kinetic energy on Y, 29% on Pt and 13% on O, and moves the atoms mostly across the wavevector. Y moves furthest."]}, "run_times": {"this_property": ["r²SCAN single point (22 atoms, 128 k-points): 16 s on 4 vCPUs (AMD EPYC).", "r²SCAN single point, 19 runs: from 16 s (22 atoms, 128 k-points) to 58 s (44 atoms, 64 k-points) on 16 vCPUs (AMD EPYC), summing to 12 min.", "r²SCAN DFPT permittivity and Born charges with their ground state (22 atoms, 4×4×4 k-mesh, further k-points of its own for the field's response): 12 s on 16 vCPUs (AMD EPYC).", "phonopy, phonon spectrum and thermal properties from given force constants (22 atoms): 4 s on 4 vCPUs (AMD EPYC).", "phonopy, phonon density of states from given force constants (22 atoms): 3 s on 4 vCPUs (AMD EPYC).", "phonopy, phonon dispersion from given force constants (22 atoms): 2 s on 4 vCPUs (AMD EPYC).", "Together these used 3.4 vCPU-hours."]}}